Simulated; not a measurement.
{"formula": "Sr3Ag2Sc2O5S2", "space_group": "I4/mmm", "property": "band gap under pressure", "method": {"name": "r²SCAN, from cells of slightly less and more volume with the shape and atoms relaxed, at 0 K", "program": "dft", "known_error": "In our tests of r²SCAN on nine mostly stiff crystals without moments, the gap's dE/d ln V was on average 1.0 eV from the measured one and its dE/dP 7 meV per GPa, though a soft crystal's error per GPa can be many times that."}, "notes": ["The remaining notes are on the crystal's structure and ground state.", "r²SCAN puts Cu's and Ag's filled d levels too high, so such a compound's gap is typically 0.8 to 1.5 eV too narrow, and can close."], "values": {"gap_slope_with_pressure_meV_per_GPa": 31.8, "gap_slope_with_log_volume_eV": -2.84, "least_direct_gap_slope_with_log_volume_eV": -2.84, "hydrostatic_bulk_modulus_GPa": 89.3}, "structure": {"cell": {"a": 4.109, "c": 27.168}, "sites": [["Ag", "4d", 0, 0.5, 0.25], ["Sr", "2a", 0, 0, 0], ["Sr", "4e", 0, 0, 0.1368], ["Sc", "4e", 0, 0, 0.4275], ["O", "2b", 0, 0, 0.5], ["O", "8g", 0, 0.5, 0.0816], ["S", "4e", 0, 0, 0.3136]], "relaxed_in": "r²SCAN", "starting_structure": "a calculated one from the Open Quantum Materials Database"}, "ground_state": {"method": "r²SCAN", "program": "dft", "energy_above_hull_meV_per_atom": 60, "band_gap_eV": 1.88, "magnetic_order": "none"}, "notes_on_the_results": {"notes": ["With 2% less and more volume (steps of 0.02 in ln V), and the shape and atoms relaxed, the pressure changes by +1.87 and −1.70 GPa, which is a bulk modulus of 89.3 GPa. Each 1% of volume changes a by 0.21% and c by 0.58%.", "The r²SCAN gap changes by +57 meV when squeezed and by −57 meV when stretched, so dE/d ln V is −2.84 eV and dE/dP is 31.8 meV per GPa.", "The gap stays direct, so the least direct gap has nearly the same slope."]}, "run_times": {"this_property": ["r²SCAN relaxation in a fixed cell, 5 runs (14 atoms, 243 k-points): from 9 s (2 steps) to 16 s (5 steps) on 16 vCPUs (AMD EPYC), summing to 62 s.", "r²SCAN single point with band energies, 3 runs (14 atoms, 49 k-points, bands at 26 k-points): 15 to 17 s each on 4 vCPUs (AMD EPYC), summing to 48 s.", "Together these used 20 vCPU-minutes."]}}